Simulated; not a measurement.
{"series": "Si2H6* → SiH3SiH2* + H* on PtSi(011)", "what_changes": "the layer that covers the face", "about": "These values are gathered from the members' own records, and the series may have further members that aren't given here. A pair of members is compared in the methods that have both. The methods disagree on it if two put it in opposite orders, each by more than any stated margin, and it's otherwise too close to tell if one is within that margin. Signs are counted likewise. A percentage is null where the mean size is within the margin. Agreement between methods doesn't show that they're right.", "quantities": [{"quantity": "the top above the free molecule, in eV", "methods_and_checks": ["Plane-wave PAW DFT. rev-vdW-DF2 made the structures and vibrations, from starts that learned potentials proposed, and r²SCAN+rVV10, optB88-vdW and RPBE are single points on those structures. optB88-vdW is close kin to rev-vdW-DF2, so their agreement shows little. RPBE has no dispersion, so it binds large fragments too weakly, to the slab and to each other. A star marks what is adsorbed. Energies are electronic, with no zero-point energy unless they say so. PET-MAD ran with D3 dispersion. A covered cell keeps its whole layer, and no barrier to getting through that is counted. Against 15 barriers of small molecules on Ru, Rh, Ir and NiAl, derived from measurements (three are those of functionals that match molecular beams, one of them RPBE), the mean absolute error was 0.41 eV (46% of the mean size) in rev-vdW-DF2, 0.50 (55%) in r²SCAN+rVV10, 0.35 (39%) in optB88-vdW and 0.16 (18%) in RPBE. On average rev-vdW-DF2 put the 7 from the gas 0.56 eV (77%) too low, the 5 splittings on the surface 0.29 eV (31%) too low and the 3 recombinations 0.28 eV (22%) too high. In rev-vdW-DF2, 29 differences between them of over 0.2 eV (0.87 on average) were 58% off, and 86% had the right sign. So rev-vdW-DF2 missed our pass mark (0.2 eV and 25%, with differences under 50% off and 85% right in sign). RPBE met it. Trends between faces are barely tested. No measured case had a halogen, a precursor or a large ligand, or was on Mo or a silicide. That check is of clean faces. Among spectators only two values were checked, water's binding among O on Ru and CO's barrier to burning among O on Rh (with 0.44 of a layer, against the measured 0.5), and the mean absolute error was 0.18 eV (20% of the mean size) in rev-vdW-DF2, 0.33 (37%) in r²SCAN+rVV10, 0.18 (21%) in optB88-vdW and 0.27 (30%) in RPBE. These are too few for a pass."], "members": [{"member": "none", "rev-vdW-DF2": -0.1, "r²SCAN+rVV10": -0.19, "optB88-vdW": -0.11, "RPBE": 0.49}, {"member": "CH2CHCH2*, 6 in the cell, or 3.8 a nm²", "note": "Its own record lists doubts.", "rev-vdW-DF2": 0.2, "r²SCAN+rVV10": 0.18, "optB88-vdW": 0.18, "RPBE": 1.43}, {"member": "CH3*, 6 in the cell, or 3.8 a nm²", "note": "Its own record lists doubts.", "rev-vdW-DF2": -0.14, "r²SCAN+rVV10": -0.21, "optB88-vdW": -0.19, "RPBE": 0.62}, {"member": "PF3*, 7 in the cell, or 4.4 a nm²", "note": "Its own record lists doubts. ", "r²SCAN+rVV10": 0.96, "optB88-vdW": 1.01, "RPBE": 2.38}, {"member": "F*, 8 in the cell, or 5.1 a nm²", "note": "Its own record lists doubts.", "rev-vdW-DF2": -0.05, "r²SCAN+rVV10": -0.1, "optB88-vdW": -0.07, "RPBE": 0.94}, {"member": "Cl*, 10 in the cell, or 6.3 a nm²", "note": "Its own record lists doubts.", "rev-vdW-DF2": 0.22, "r²SCAN+rVV10": 0.24, "optB88-vdW": 0.19, "RPBE": 1.48}, {"member": "Si*, 25 in the cell, or 15.8 a nm²", "note": "Its own record lists doubts.", "rev-vdW-DF2": 0.24, "r²SCAN+rVV10": 0.25, "optB88-vdW": 0.23, "RPBE": 0.89}]}]}